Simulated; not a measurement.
{"formula": "Bi2Te3", "space_group": "R-3m", "property": "sound speeds, the Debye temperature, and rough estimates of the thermal conductivity", "method": {"name": "Christoffel's equation for sound, starting from the crystal as relaxed in optB86b-vdW", "program": "VASP 6.6.1", "run_in": "optB86b-vdW", "by_quantity": ["Debye temperature, longitudinal speed of sound, transverse speed of sound: optB86b-vdW, from the elastic constants"], "in_general": "The elastic constants, from strained cells in the ground state's own method, give the speeds and the Debye temperature. Cahill's model gives the conductivity of a glass, and Slack's formula a rough one for the crystal, with no scattering calculated and the anharmonicity guessed from Poisson's ratio. In our test on 51 measured crystals, with r²SCAN's elastic constants, Slack's was typically off by a factor of 2.6, either way. The ground state's own program gives the stresses. Our own scripts fit the elastic constants to them, and apply the published formulas."}, "values": {"longitudinal_sound_speed_of_a_polycrystal_in_km/s": 2.65, "shear_sound_speed_of_a_polycrystal_in_km/s": 1.55, "Debye_mean_of_the_sound_speeds_in_km/s": 1.65, "highest_sound_speed_in_any_direction_in_km/s": 3.23, "lowest_sound_speed_in_any_direction_in_km/s": 1.2, "acoustic_impedance_of_a_polycrystal_in_MRayl": 20.1, "Debye_temperature_from_the_elastic_constants_in_K": 150, "least_lattice_thermal_conductivity_at_300_K_by_Cahill's_model_in_W/(m_K)": 0.29, "lattice_thermal_conductivity_at_300_K_by_Slack's_formula_in_W/(m_K)": 3.1}, "structure": {"cell": {"a": 4.413, "c": 31.162}, "sites": [["Bi", "6c", 0, 0, 0.399], ["Te", "3a", 0, 0, 0], ["Te", "6c", 0, 0, 0.2122]], "relaxed_in": "optB86b-vdW", "starting_structure": "a measured one from the Crystallography Open Database"}, "notes_on_the_results": {"notes": ["Sound, from the elastic constants by VASP's optB86b-vdW: in a polycrystal 2.65 km/s lengthwise and 1.55 in shear, from a bulk modulus of 28.8 GPa, a shear modulus of 18.3 GPa and a density of 7.59 g/cm³. Its acoustic impedance is 20.1 MRayl.", "The three waves' speeds in km/s are 2.94, 2.16 and 1.23 along a; 2.06, 1.72 and 1.72 along c. Over all directions they range from 1.20 to 3.23.", "Debye temperature: 150 K, from a mean speed of 1.65 km/s, which is over the single crystal's directions and weights the slowest waves most.", "Cahill's model gives 0.29 W/(m K) at 300 K for the conductivity that its lattice would have as a glass, which is roughly the least that it could have.", "Slack's formula gives 3.1 W/(m K) at 300 K, for 5 atoms in the primitive cell and a Grüneisen parameter of 1.45, which is only guessed from Poisson's ratio, 0.24. No scattering of phonons was calculated."]}, "run_times": {"this_calculation": ["The learned potential PET-OMat, finite-difference Hessian to precondition DFT's relaxation, 5 runs (5 atoms): 9 s each on 4 vCPUs (AMD EPYC), summing to 45 s.", "VASP, optB86b-vdW relaxation in a fixed cell for the elastic constants, 5 runs (5 atoms, 15×15×15 k-mesh, 3 steps): 6.0 to 41 min each on 16 vCPUs (AMD EPYC), summing to 2.3 h.", "VASP, optB86b-vdW single point for the elastic constants (5 atoms, 15×15×15 k-mesh): 3.3 min on 16 vCPUs (AMD EPYC).", "Together these used 38 vCPU-hours."]}}